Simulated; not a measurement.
{"formula": "Ba3AgUS6", "space_group": "R-3c", "property": "Raman spectrum", "method": {"name": "harmonic modes at Γ, from force constants by displacements in r²SCAN+rVV10", "program": "The DFT code, with our own scripts for the modes and their symmetries", "known_error": "In our tests on 11 magnets with a gap, ten of them with a U, half of 62 measured Raman lines were met within 1.2%, and nine in ten within 3.8%."}, "notes": ["Only a few kinds of bond are examined in naming a mode's motion, so it may also stretch others.", "At third order the DFT code takes a magnet only in a GGA without a U, whose gap is usually far too narrow, and the response may then be several times too large.", "The magnetic order has less symmetry than the atoms, and the modes are averaged over its domains, so any splitting that it causes is left out.", "Scattering by magnons is left out.", "The vibrations are calculated without spin–orbit coupling, which can shift them with such heavy atoms.", "The remaining notes are on the crystal's structure and ground state.", "A partly filled 5f shell has several states in r²SCAN, and a calculation can end in one that is up to 0.1 eV per atom above the lowest, with another gap and another ranking of the magnetic orders.", "The ground state's moments on uranium are the spins alone, without the orbital moments that spin–orbit coupling brings. The real moments on uranium, and their order, may be quite different, or they may vanish.", "r²SCAN puts the filled 5f levels of uranium too high and the empty ones too low, so the real gap may be much wider than r²SCAN's.", "With spin–orbit coupling a gap in r²SCAN+rVV10 is usually too narrow, so it needn't be nearer the real one than the gap without.", "r²SCAN+rVV10 can choose the wrong magnetic order, or give one to a crystal that really has none."], "caution": "Some of these results are doubtful; see the notes after them.", "structure": {"cell": {"a": 12.209, "c": 13.889}, "sites": [["Ag", "6a", 0, 0, 0.25], ["Ba", "18e", 0.374, 0, 0.25], ["U", "6b", 0, 0, 0], ["S", "36f", 0.0263, 0.1848, 0.3895]], "relaxed_in": "r²SCAN+rVV10", "starting_structure": "a calculated one from the Materials Project"}, "values": {"lines_allowed_by_symmetry": 14, "strongest_line_cm-1": null, "strongest_line_percent_of_area": null, "strongest_line_efficiency_1e-9_per_cm_per_sr": null, "total_efficiency_1e-9_per_cm_per_sr": null, "lines": [{"frequency_cm-1": 17, "symmetry": "Eg", "kinetic_energy_and_motion": "Ag 99%"}, {"frequency_cm-1": 73, "symmetry": "Eg", "kinetic_energy_and_motion": "Ba 85%, S 15%"}, {"frequency_cm-1": 73, "symmetry": "A1g", "kinetic_energy_and_motion": "Ba 98%"}, {"frequency_cm-1": 83, "symmetry": "Eg", "kinetic_energy_and_motion": "Ba 93%"}, {"frequency_cm-1": 102, "symmetry": "Eg", "kinetic_energy_and_motion": "Ba 84%, S 16%"}, {"frequency_cm-1": 110, "symmetry": "Eg", "kinetic_energy_and_motion": "S 90%; turns US₆ groups"}, {"frequency_cm-1": 127, "symmetry": "A1g", "kinetic_energy_and_motion": "S 98%; turns US₆ groups"}, {"frequency_cm-1": 131, "symmetry": "Eg", "kinetic_energy_and_motion": "S 78%, Ba 22%; turns US₆ groups"}, {"frequency_cm-1": 183, "symmetry": "Eg", "kinetic_energy_and_motion": "S 98%; bends US₆ groups"}, {"frequency_cm-1": 193, "symmetry": "Eg", "kinetic_energy_and_motion": "S 98%; bends US₆ groups"}, {"frequency_cm-1": 219, "symmetry": "A1g", "kinetic_energy_and_motion": "S 100%; bends US₆ groups"}, {"frequency_cm-1": 282, "symmetry": "Eg", "kinetic_energy_and_motion": "S 100%; stretches U–S antisymmetrically"}, {"frequency_cm-1": 299, "symmetry": "Eg", "kinetic_energy_and_motion": "S 99%; stretches U–S antisymmetrically"}, {"frequency_cm-1": 355, "symmetry": "A1g", "kinetic_energy_and_motion": "S 100%; stretches U–S symmetrically"}], "optical_modes_by_where_symmetry_allows_them": {"Raman": "4A1g + 10Eg", "infrared": "6A2u + 11Eu", "neither Raman nor infrared": "5A1u + 6A2g"}}, "ground_state": {"method": "r²SCAN+rVV10", "program": "dft", "energy_above_hull_meV_per_atom": 0, "magnetic_order": "antiferromagnetic"}, "notes_on_the_results": {"notes": ["The run for the Raman lines' strengths gave no result.", "The lowest frequency is too near zero to tell whether the crystal would distort, since for such a vibration a real one under 20 cm⁻¹ can't be told from an imaginary one.", "A separate calculation of its harmonic spectrum, by frozen waves, found no imaginary mode at its own wavevectors.", "The remaining notes are on the crystal's structure and ground state.", "The ground state's band edges weren't searched for again with spin–orbit coupling, so its gap with that may be too wide."]}, "run_times": {"this_property": ["r²SCAN+rVV10 finite-difference Γ-point phonons with their ground state, 2 runs (44 atoms, spin-polarised): 6.2 h (24 k-points) and 7.8 h (72 k-points) on 16 vCPUs.", "PBEsol single point (44 atoms, 12 k-points, spin-polarised): 16 s on 16 vCPUs (Intel Xeon).", "PBEsol DFPT Raman tensors and χ⁽²⁾ with their ground state, stopped by an error (44 atoms, 12 k-points, spin-polarised): 26 min on 16 vCPUs (Intel Xeon).", "Together these used 231 vCPU-hours."]}}